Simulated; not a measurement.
{"formula": "Pd8GaSn2", "space_group": "Immm", "property": "Bader charges", "method": {"name": "r²SCAN, with Bader's analysis of the density", "program": "our DFT code", "known_error": "In our tests on over 100 crystals, our DFT code's and VASP's mean charges of an element differed by 0.01 e in the median, and by about 0.3 e at most, in perchlorates, where our DFT code's match a calculation with all the electrons."}, "notes": ["Sites are numbered by element in the order of the structure's list, and are given only where an element's atoms differ by 0.05 e or more.", "A Bader charge is not an oxidation state: in a salt it's usually smaller, and in an alloy it also counts how the atoms share the space.", "Our own script averages the atoms' charges, and gives any maximum of the density on a bond between two like atoms of a non-metal or metalloid to those atoms.", "Electrons between the atoms, as in an electride, count as an atom's unless the density has a maximum there.", "The values leave out spin–orbit coupling."], "values": {"mean_charges_e": {"Pd": -0.29, "Ga": 0.66, "Sn": 0.81}, "charges_of_unlike_sites_e": {"Pd1": -0.25, "Pd2": -0.23, "Pd3": -0.33}, "mean_basin_volumes_Å3": {"Pd": 16.9, "Ga": 11.7, "Sn": 15.7}}, "structure": {"cell": {"a": 4.528, "b": 5.835, "c": 13.501}, "sites": [["Pd", "4g", 0, 0.2505, 0], ["Pd", "4i", 0, 0, 0.1767], ["Pd", "8l", 0, 0.2433, 0.3555], ["Ga", "2b", 0, 0.5, 0.5], ["Sn", "4j", 0.5, 0, 0.3226]], "relaxed_in": "r²SCAN", "starting_structure": "a calculated one from the Alexandria database"}, "ground_state": {"method": "r²SCAN", "program": "our DFT code", "energy_above_hull_meV_per_atom": 70, "magnetic_order": "none"}, "run_times": {"this_property": ["Our DFT code, r²SCAN single point with Bader charges (11 atoms, 480 k-points): 59 s on 4 vCPUs (Intel Xeon)."]}}